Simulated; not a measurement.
{"formula": "CdZnS2", "space_group": "P-4m2", "property": "point defect", "of": {"defect": "Zn on Cd's site"}, "method": {"name": "HSE06 supercell at one k-point, with the atoms held where r²SCAN left them after a search in PBEsol, and corrected for its size", "program": "VASP 6.6.1, with our DFT code for the band gap and the permittivities, and pydefect 0.10.1 for the correction", "known_error": "This sort of defect wasn't checked systematically, but donors' levels deeper than 0.1 eV were 0.3 eV from measured ones on average, and anion vacancies' 0.5 eV."}, "notes": ["Charges from +2 to −2 were calculated, in a supercell of 48 atoms whose images lie 10.5 Å apart. There, at one k-point, VASP relaxed 14 defect structures with PBEsol, and then, with r²SCAN, the best at each charge that the defect held. A relaxation stops, often at its first step in the second functional, once it is predicted to gain under 4 meV more in the first or 8 meV in the second, and that gain is counted. One that runs out of steps may have up to 50 meV left. The size correction (after Kumagai and Oba) uses a static permittivity of 8.8 to 9.1 by axis.", "VASP then ran HSE06 on one of the defect's structures and on the perfect cell, with the atoms held. Those are the states that were stable in r²SCAN or might become so, and the hybrid hasn't tested any other charge. The valence-band top is the perfect cell's highest level, moved by r²SCAN's step from its k-point to the true top, and the gap of 2.5 eV is HSE06's by our DFT code.", "An electron that might trap itself beside it wasn't sought. Only the nearest neighbours are listed, so longer bonds may be left out.", "The remaining notes are on the crystal's structure and ground state.", "The gap in r²SCAN is typically 20 to 30% too narrow, by our tests."], "caution": "Some of these results are doubtful; see the notes after them.", "structure": {"cell": {"a": 3.953, "c": 5.709}, "sites": [["Cd", "1a", 0, 0, 0], ["Zn", "1c", 0.5, 0.5, 0.5], ["S", "2g", 0, 0.5, 0.276]], "relaxed_in": "r²SCAN", "starting_structure": "a calculated one from the Materials Project"}, "values": {"host_band_gap_eV": 2.54, "stable_charges": [0], "transition_levels": []}, "ground_state": {"method": "r²SCAN", "program": "our DFT code", "energy_above_hull_meV_per_atom": 20, "magnetic_order": "none"}, "notes_on_the_results": {"notes": ["The defect is neutral at every Fermi level, with no level found in the gap. No positive state was found to be stable in the gap. No negative state was found to be stable in the gap.", "Counting from the valence-band top, the study from r²SCAN's energies, in the same gap, has no level in the gap.", "At a charge of 0, it has 4 S at 2.37 Å, where Cd had 4 S at 2.53 Å.", "HSE06 often makes so wide a gap too narrow, by a few tenths of an eV or, in the widest, by over 2 eV, so levels may lie further from one edge or both than is given, and one just inside the true gap may be missed.", "The remaining notes are on the crystal's structure and ground state.", "Another structure of this formula, one built by analogy in space group I-42d, lies 12 meV per atom below the crystal."]}, "run_times": {"this_property": ["Our DFT code, r²SCAN single point (4 atoms, 96 k-points): 2 s on 4 vCPUs (Intel Xeon).", "Our DFT code, HSE06 single point (4 atoms, 108 k-points): 6 s on 16 vCPUs (Intel Xeon).", "Our DFT code, r²SCAN single point with band energies (4 atoms, 216 k-points, bands at 4 k-points): 4 s on 4 vCPUs (Intel Xeon).", "Our DFT code, r²SCAN DFPT Γ-point phonons, permittivity and Born charges with their ground state (4 atoms, 150 k-points, 600-point k-mesh for the field's response in a reduced basis): 1.7 min on 4 vCPUs (Intel Xeon).", "pydefect, finite-size charge corrections, 15 runs: 2 to 4 s each on 4 vCPUs, summing to 40 s.", "Its runs, timed or not, include those on the perfect crystal, and the semilocal search for the defect's structures."]}}